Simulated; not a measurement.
{"formula": "Ba2Cd(BO3)2", "space_group": "C2/m", "property": "surface energy and band edges", "of": {"face": "(0 0 1)", "termination": "Ba, with 2 O at 0.22 Å beneath it as cut"}, "method": {"name": "r²SCAN on a slab, with HSE06 for the band edges that are marked so", "program": "dft", "known_error": "In our tests on ten faces, ionisation energies were on average 0.4 eV off in HSE06 and 0.8 in r²SCAN, and up to 1.1 and 1.7 too low (MgO), and seven faces' affinities 0.3 and 0.4 eV off on average, and up to 0.9 and 1.2; the surface energy is untested."}, "notes": ["The cut breaks 15.3 Ba–O (2.86 Å) bonds per nm², for the two new faces together.", "The slab is bare and stoichiometric. A learned potential (PET-OMat) chose its cut and starting positions, from which r²SCAN relaxed it, with its middle held. A reconstruction may have been missed.", "The remaining notes are on the crystal's structure and ground state.", "The gap in r²SCAN is typically 20 to 30% too narrow, by our tests."], "values": {"surface_energy_J_per_m2": 0.43, "ionisation_energy_eV": 4.25, "electron_affinity_eV": 0.28, "ionisation_energy_hse06_eV": 5.02, "electron_affinity_hse06_eV": -0.02, "tensile_surface_stress_averaged_over_directions_N_per_m": 0.2, "outer_atoms_move_out_from_slab_middle_A": {"Ba": -0.1}}, "structure": {"cell": {"a": 9.696, "b": 5.375, "c": 6.561, "beta": 118.63}, "sites": [["Ba", "4i", 0.2106, 0, 0.687], ["Cd", "2a", 0, 0, 0], ["B", "4i", 0.4396, 0, 0.241], ["O", "4i", 0.2816, 0, 0.1732], ["O", "8j", 0.0213, 0.278, 0.2741]], "relaxed_in": "r²SCAN", "starting_structure": "a calculated one from the Materials Project", "slab": {"atoms": 33, "thickness_A": 17.3, "surface_cell": {"a": 5.38, "b": 5.54, "gamma": 119.0}}}, "ground_state": {"method": "r²SCAN", "program": "dft", "energy_above_hull_meV_per_atom": 0, "magnetic_order": "none"}, "run_times": {"this_property": ["The learned potential PET-OMat, first guess at the structure, which DFT may not use (11 atoms): 9 s on 4 vCPUs (AMD EPYC).", "The learned potential PET-OMat, screening and relaxations of candidate slabs, 3 runs (at most 128 atoms): from 1.9 min (1 face) to 5.3 min (12 faces) on 16 vCPUs, summing to 10 min.", "r²SCAN relaxation in a fixed cell, 8 runs (cell with vacuum): from 7 s (22 atoms, 9 k-points, 6 steps) to 29 s (66 atoms, 6 k-points, 6 steps) on 16 vCPUs (AMD EPYC), summing to 2.5 min.", "r²SCAN single point, 8 runs: from 11 s (11 atoms, 80 k-points) to 29 s (33 atoms, 16 k-points, cell with vacuum) on 4 vCPUs (AMD EPYC), summing to 2.2 min.", "r²SCAN single point, 7 runs (cell with vacuum): from 12 s (33 atoms, 16 k-points) to 28 s (66 atoms, 8 k-points) on 16 vCPUs, summing to 2.1 min.", "r²SCAN single point with band energies, 4 runs (cell with vacuum): from 23 s (33 atoms, 16 k-points, bands at 24 k-points) to 58 s (66 atoms, 8 k-points, bands at 22 k-points) on 16 vCPUs, summing to 3.0 min.", "r²SCAN single point with band energies, 2 runs (11 atoms, bands at 1 k-point): 7 s (36 k-points) and 7 s (48 k-points) on 4 vCPUs (AMD EPYC).", "HSE06 single point, 5 runs: from 7 s (11 atoms, 36 k-points) to 71 s (44 atoms, 6 k-points, cell with vacuum) on 16 vCPUs (AMD EPYC), summing to 3.0 min.", "Together these used 5.7 vCPU-hours.", "These runs were for 4 cuts of its faces together."]}}